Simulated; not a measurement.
{"property": "formation energy and charge levels of a defect in a 2D semiconductor or insulator", "host": "monolayer MoTe₂ (2H)", "formula": "MoTe2", "defect": "the atoms of CO on a site of Te", "symbol": "CO_Te", "series": ["Groups on a site of Te, in monolayer MoTe₂, with what is put in changing", "Monolayers with CO on the site of an anion, with the host changing"], "method": "Plane-wave PAW DFT in our DFT code, on a free-standing monolayer that repeats only in its plane, with no symmetry and no vibrations. r²SCAN+rVV10 made 94 rough relaxations in a cell of 36 sites at one k-point, from different sites, remade bonds, random moves and net spins, and from the lowest neutral shapes among 120 relaxations in the learned potential PET-MAD and in another. r²SCAN+rVV10 relaxed the lowest few at each charge in the main cell of 108 sites at Γ, and HSE06, which has no dispersion here, relaxed the lowest few of those, and each charge's shape at the next. r²SCAN+rVV10 also tried HSE06's lowest. rev-vdW-DF2 relaxed only r²SCAN+rVV10's lowest, or failing that HSE06's. Each of these three functionals has its own lattice, which is held. Forces were brought under 0.025 eV/Å. The charges from −2 to +2 were tried. The screened hybrid is a single point on HSE06's structure. It is r²SCAN with a share of exact exchange that follows the sheet's calculated screening, from 5% at short range to 100% at long range. Spin–orbit coupling is only in the values that name it, which are single points with any moment along the normal. Each listed charge's lowest state in the main cell was tested by our DFT code's search for lower electronic states. A charged cell is corrected to a lone defect by our own form of the dielectric-slab correction (after Komsa and others, Phys. Rev. X 4, 031044), with r²SCAN+rVV10's static polarisabilities and the far atoms' potentials. The large cell has 243 sites.", "lab_check_and_known_error": "This kind missed its lab check for levels, sites and ionisation energies, and passed it for the type of doping. The levels were measured by tunnelling in Mo and W dichalcogenides on substrates, while these sheets are free, and are themselves uncertain by 0.1 to 0.35 eV. With spin–orbit shifts added, HSE06's one-electron levels missed 21 measured depths by 0.30 eV on average (14% of the gap, against a mark of 10%), mostly by being shallower, and ordered 87% of clearly different pairs rightly. Its charge transition levels missed 12 by 0.29 eV (15%), the screened hybrid's by 0.27 (14%), and both ordered only 55% rightly. HSE06 had the measured type of doping in 24 of 26 cases, and the site, shape or spin in 10 of 14, some of them measured on thicker crystals, and two hosts' ionisation energies missed by 3% on average. Before doubtful measurements were set aside those were 25 of 29, 10 of 15 and, for three hosts, 6%. No formation energy was checked against a measurement. In r²SCAN+rVV10, and mostly in Mo and W dichalcogenides, a cell about twice as large moved formation energies and levels by 0.02 eV on average (under 1% of the mean energy or gap), though a shallow carrier's can move by 0.2. In that functional VASP repeated 49 formation energies to 0.02 eV on average (0.7% of their mean size), and 99 levels to under 0.01 eV (0.3% of the gap). In 59 cases from across this kind, a search with three times the starts found an HSE06 state that was over 0.1 eV lower (4% of a typical gap) at 10 of 195 charges, by up to 0.85 eV, though at none in a Mo or W dichalcogenide.", "definitions": "A defect counts as named while its guests stay near their sites and no other atom leaves its own by most of a bond. Other defects of the same atoms, such as swaps, weren't searched in full. Charge transition levels are thermodynamic, between the lowest shapes and spins found at each charge, and include the weakly screened energy of charging a sheet in vacuum. Of the band gaps, only the screened hybrid's and G₀W₀'s have that energy too, so a level just beyond another method's edge (a negative depth) can be inside a free sheet's gap. The screened hybrid's depths can be a few tenths of an eV too large, as its gap is mostly wider than G₀W₀'s and lacks spin–orbit coupling. A substrate or a dielectric would narrow the gap, and make donors and acceptors shallower. A carrier spreads over the cell if its mean weight on the outer half of the atoms is over 60% of that on all. A charge that is only such a carrier isn't counted, and a method that doesn't hold a charge has no value for its levels. A defect that is positive at mid-gap acts as a donor, and one that is negative as an acceptor, while a neutral one may still be a deep trap. There two charges are given where a level lies within 0.1 eV, and a neutral defect's spread carrier counts as given up. The screening length is 2π times the in-plane polarisability. One-electron levels are Kohn–Sham eigenvalues above that method's valence band, aligned by the far atoms with no charge correction. They're among the ten bands on either side of the last filled one, less those that spread over the cell. Without spin or spin–orbit coupling each holds two electrons. HSE06's solid reservoirs have r²SCAN+rVV10's cells, which are scaled to its own minimum unless they hold layers, chains or molecules. In a limit that is rich in one of the host's elements, the monolayer sets the other's, and no further compound is considered. A method in which the monolayer is unstable against its elements has no such limits. Heights count from the bent sheet, and nearest atoms are in Å from the defect's middle, with z along the normal. Moments are Hirshfeld's. A small v is a vacancy.", "notes": ["CO_Te(-2) has opposed moments in HSE06, which favours them, so it may be a broken-symmetry stand-in for the true spin state. Its largest moment is 0.8 μB there, and 0.0 in r²SCAN+rVV10, where a search found a state only 5 meV lower, probably with moments.", "In HSE06 the level to the charge +2 lies well inside the valence band, and isn't listed.", "In the screened hybrid the charge -2 isn't listed as stable, since it's the lowest only at Fermi levels where the perfect sheet itself traps carriers, or within 0.05 eV of those."], "host_values": {"lattice_constants_Å": {"HSE06": [3.512], "r²SCAN+rVV10": [3.54], "rev-vdW-DF2": [3.538]}, "bonds_in_HSE06_Å": {"Mo–Te": [2.7]}, "band_gap_eV": {"HSE06": 1.57, "screened hybrid": 1.9, "r²SCAN+rVV10": 1.17, "rev-vdW-DF2": 1.11, "r²SCAN+rVV10 with spin–orbit coupling": 1.04, "G₀W₀ from r²SCAN, on HSE06's structure": 1.67}, "valence_band_from_the_vacuum_eV": {"HSE06": -5.22, "screened hybrid": -5.4, "r²SCAN+rVV10": -5.08, "rev-vdW-DF2": -5.08, "r²SCAN+rVV10 with spin–orbit coupling": -4.95}, "static_screening_length_in_r²SCAN+rVV10_Å": 67.6, "carriers_trapped_by_the_perfect_sheet": {"about": "In the same cells and methods, the sheet with no defect was searched for a pair of holes or of electrons that traps itself, from joined atoms and broken bonds, and in HSE06 for a single carrier, from a few distortions. A positive depth means that they are lower trapped than in the band, and a negative one that the state is metastable. No barrier to trapping was calculated, and none of this was checked against a measurement.", "states": [{"carriers": "an electron", "structure_in_HSE06": "No bond is made or broken. The largest moment is 0.78 μB, on Mo.", "transition": "(0/-1)", "below_the_conduction_band_eV": {"HSE06": -0.06, "screened hybrid": 0.02}}, {"carriers": "two electrons", "structure_in_HSE06": "No bond is made or broken. The largest moment is 0.80 μB, on Mo.", "transition": "(0/-2)", "below_the_conduction_band_eV": {"HSE06": -0.33, "screened hybrid": -0.24}}]}, "formation_energy_eV_per_formula_unit": {"HSE06": -1.0, "r²SCAN+rVV10": -0.66, "rev-vdW-DF2": -0.53}}, "formation_energy_when_neutral_eV": {"from graphite, O₂ gas and solid Te (P3_121)": {"HSE06": 0.58, "r²SCAN+rVV10": 0.19, "rev-vdW-DF2": 0.01, "r²SCAN+rVV10 in the large cell": 0.19}, "on the two limits": "They are lower bounds, since a guest's own compounds with the host's elements may form first, which can raise them by several eV.", "Mo-rich, with C from graphite and O from O₂ gas": {"HSE06": 0.08, "r²SCAN+rVV10": -0.14, "rev-vdW-DF2": -0.25}, "Te-rich, with C from graphite and O from O₂ gas": {"HSE06": 0.58, "r²SCAN+rVV10": 0.19, "rev-vdW-DF2": 0.01}}, "charge_with_the_Fermi_level_at_mid_gap": {"HSE06": "0", "screened hybrid": "0", "r²SCAN+rVV10": "0", "rev-vdW-DF2": "0"}, "charges_stable_within_the_gap": {"HSE06": [0, -1], "screened hybrid": [1, 0, -1]}, "charge_transition_levels": [{"transition": "(+1/0)", "from_the_vacuum_eV": {"HSE06": -5.26, "screened hybrid": -5.21, "r²SCAN+rVV10": -5.23, "rev-vdW-DF2": -5.25, "r²SCAN+rVV10 with spin–orbit coupling": -5.18, "r²SCAN+rVV10 in the large cell": -5.24}, "above_the_valence_band_eV": {"HSE06": -0.04, "screened hybrid": 0.19, "r²SCAN+rVV10": -0.16, "rev-vdW-DF2": -0.17, "r²SCAN+rVV10 with spin–orbit coupling": -0.23, "r²SCAN+rVV10 in the large cell": -0.16}, "below_the_conduction_band_eV": {"HSE06": 1.61, "screened hybrid": 1.71, "r²SCAN+rVV10": 1.33, "rev-vdW-DF2": 1.28, "r²SCAN+rVV10 with spin–orbit coupling": 1.27, "r²SCAN+rVV10 in the large cell": 1.34}}, {"transition": "(0/-1)", "from_the_vacuum_eV": {"HSE06": -4.15, "screened hybrid": -4.12, "r²SCAN+rVV10": -4.18, "rev-vdW-DF2": -4.16, "r²SCAN+rVV10 with spin–orbit coupling": -4.16, "r²SCAN+rVV10 in the large cell": -4.18}, "above_the_valence_band_eV": {"HSE06": 1.06, "screened hybrid": 1.28, "r²SCAN+rVV10": 0.9, "rev-vdW-DF2": 0.92, "r²SCAN+rVV10 with spin–orbit coupling": 0.79, "r²SCAN+rVV10 in the large cell": 0.9}, "below_the_conduction_band_eV": {"HSE06": 0.5, "screened hybrid": 0.63, "r²SCAN+rVV10": 0.27, "rev-vdW-DF2": 0.19, "r²SCAN+rVV10 with spin–orbit coupling": 0.25, "r²SCAN+rVV10 in the large cell": 0.28}}, {"transition": "(-1/-2)", "from_the_vacuum_eV": {"HSE06": -3.6, "screened hybrid": -3.52, "r²SCAN+rVV10": -3.55, "rev-vdW-DF2": -3.62, "r²SCAN+rVV10 with spin–orbit coupling": -3.53, "r²SCAN+rVV10 in the large cell": -3.55}, "above_the_valence_band_eV": {"HSE06": 1.62, "screened hybrid": 1.88, "r²SCAN+rVV10": 1.52, "rev-vdW-DF2": 1.46, "r²SCAN+rVV10 with spin–orbit coupling": 1.41, "r²SCAN+rVV10 in the large cell": 1.52}, "below_the_conduction_band_eV": {"HSE06": -0.05, "screened hybrid": 0.02, "r²SCAN+rVV10": -0.35, "rev-vdW-DF2": -0.35, "r²SCAN+rVV10 with spin–orbit coupling": -0.37, "r²SCAN+rVV10 in the large cell": -0.35}, "notes_on_the_results": {"caution": ["In HSE06 and the screened hybrid the perfect sheet's own level for trapped electrons is deeper than this one or within 0.2 eV of it, so in this step the defect holds them little better, if at all."]}}], "agreement_of_the_methods": "HSE06, r²SCAN+rVV10 and rev-vdW-DF2 agree on the sign of the formation energy from the elements, and span 0.57 eV, or 98% of the largest. HSE06, screened hybrid, r²SCAN+rVV10 and rev-vdW-DF2 agree on its charge at mid-gap. From the vacuum, the 4 functionals' (+1/0) levels span 0.05 eV, or 3% of HSE06's gap. From the vacuum, the 4 functionals' (0/-1) levels span 0.06 eV, or 4% of HSE06's gap. From the vacuum, the 4 functionals' (-1/-2) levels span 0.10 eV, or 6% of HSE06's gap.", "states": [{"charge": 1, "method": "HSE06", "net_spin_μB": 1, "structure": "One C lies 0.74 Å inwards and 0.16 Å sideways from a site of Te, with 1 O at 1.23 Å and 3 Mo at 2.16 (×2) and 2.23 Å. One O lies 0.21 Å outwards and 0.60 Å sideways from a site of Te, with 1 C at 1.23 Å and 1 Mo at 2.30 Å.", "largest_moments_μB": ["Mo 0.32", "Mo 0.30", "O 0.14", "C 0.11", "Mo -0.09", "Mo -0.08", "Mo -0.06"], "Bader_charges_e": ["C +0.26", "O -1.16"], "one_electron_levels_in_the_gap_eV": {"HSE06": ["1.10: up, empty, 58% on Mo, 31% on Te, 6% on O, 5% on C", "0.49: down, empty, 49% on Mo, 29% on Te, 12% on C, 10% on O", "1.11: down, empty, 58% on Mo, 31% on Te, 6% on O"], "r²SCAN+rVV10 with spin–orbit coupling": ["0.07: empty", "0.64 (×2): empty"]}, "charge_correction_eV": 0.63, "nearest_atoms": ["C 0.33 -0.19 0.99", "O -0.33 0.19 1.96", "Mo 0.26 -2.03 -0.12", "Mo 1.89 0.80 -0.13", "Mo -1.41 0.82 0.03", "Te 0.18 -0.10 -2.01", "Te -1.55 2.94 1.75", "Te -3.31 -0.12 1.75", "Te 1.92 -3.08 1.73", "Te 3.63 -0.12 1.73", "Te 1.91 2.82 1.72", "Te -1.48 -3.06 1.72", "Mo 3.67 -2.11 -0.08"], "next_states_found": [{"higher_by_eV": {"HSE06": 0.44}, "net_spin_μB": 3, "structure": "One C lies 0.71 Å inwards and 0.29 Å sideways from a site of Te, with 1 O at 1.23 Å and 3 Mo at 2.13 (×2) and 2.17 Å. One O lies 0.25 Å outwards and 0.48 Å sideways from a site of Te, with 1 C at 1.23 Å and 1 Mo at 2.27 Å."}]}, {"charge": 0, "method": "HSE06", "net_spin_μB": 0, "structure": "One C lies 0.80 Å inwards and 0.19 Å sideways from a site of Te, with 1 O at 1.25 Å and 3 Mo at 2.12 (×2) and 2.25 Å. One O lies 0.16 Å outwards and 0.60 Å sideways from a site of Te, with 1 C at 1.25 Å and 1 Mo at 2.27 Å.", "Bader_charges_e": ["C +0.16", "O -1.19"], "one_electron_levels_in_the_gap_eV": {"HSE06": ["1.25: empty, 61% on Mo, 31% on Te, 5% on O"], "r²SCAN+rVV10 with spin–orbit coupling": ["0.74 (×2): empty"]}, "nearest_atoms": ["C 0.34 -0.20 0.93", "O -0.34 0.20 1.90", "Mo 0.20 -2.02 -0.14", "Mo 1.85 0.83 -0.14", "Mo -1.43 0.83 0.01", "Te 0.16 -0.09 -2.03", "Te -1.56 2.93 1.74", "Te -3.31 -0.12 1.74", "Te 1.90 -3.07 1.70", "Te 3.61 -0.11 1.70", "Te 1.89 2.82 1.72", "Te -1.50 -3.05 1.72", "Mo 3.70 -2.14 -0.08"], "next_states_found": [{"higher_by_eV": {"HSE06": 0.17}, "net_spin_μB": 0, "structure": "One C lies 0.33 Å inwards and 0.42 Å sideways from a site of Te, with 1 O at 1.17 Å and 3 Mo at 2.03 and 2.69 (×2) Å. One O lies 0.76 Å outwards from a site of Te, with 1 C at 1.17 Å. Its moments are opposed (a broken-symmetry state), so this isn't a true gap between multiplets."}, {"higher_by_eV": {"HSE06": 0.17}, "net_spin_μB": 2, "structure": "One C lies 0.59 Å inwards from a site of Te, with 1 O at 1.19 Å and 3 Mo at 2.27 Å. One O lies 0.60 Å outwards from a site of Te, with 1 C at 1.19 Å."}]}, {"charge": -1, "method": "HSE06", "net_spin_μB": 1, "structure": "One C lies 0.82 Å inwards and 0.26 Å sideways from a site of Te, with 1 O at 1.27 Å and 3 Mo at 2.11 Å. One O lies 0.17 Å outwards and 0.52 Å sideways from a site of Te, with 1 C at 1.27 Å and 1 Mo at 2.19 Å.", "largest_moments_μB": ["Mo 0.41", "Mo 0.41", "Mo 0.24", "Mo 0.16", "Mo -0.13", "Mo -0.13", "Te -0.05"], "Bader_charges_e": ["C +0.08", "O -1.18"], "one_electron_levels_in_the_gap_eV": {"HSE06": ["0.10: up, filled, 61% on Mo, 27% on Te, 6% on C, 6% on O", "0.35: up, filled, 66% on Mo, 28% on Te", "0.11: down, filled, 61% on Mo, 26% on Te, 6% on C, 6% on O", "0.16: down, filled, 73% on Mo, 25% on Te", "1.27: down, empty, 66% on Mo, 28% on Te"], "r²SCAN+rVV10 with spin–orbit coupling": ["0.01: filled", "0.08: filled", "0.12: filled", "0.34: filled", "0.79: empty"]}, "charge_correction_eV": 0.66, "nearest_atoms": ["C 0.34 -0.20 0.90", "O -0.34 0.20 1.90", "Mo 0.19 -2.01 -0.17", "Mo 1.84 0.84 -0.17", "Mo -1.34 0.78 0.04", "Te 0.15 -0.09 -2.08", "Te -1.67 2.94 1.71", "Te -3.38 -0.02 1.71", "Te 1.87 -3.04 1.68", "Te 3.57 -0.09 1.68", "Te 1.83 2.82 1.71", "Te -1.53 -2.99 1.71", "Mo 3.67 -2.11 -0.10"], "next_states_found": [{"higher_by_eV": {"HSE06": 0.04}, "net_spin_μB": 1, "structure": "One C lies 0.60 Å inwards and 0.17 Å sideways from a site of Te, with 1 O at 1.21 Å and 3 Mo at 2.20 (×2) and 2.43 Å. One O lies 0.59 Å outwards and 0.06 Å sideways from a site of Te, with 1 C at 1.21 Å."}]}, {"charge": -2, "method": "HSE06", "net_spin_μB": 0, "structure": "One C lies 0.83 Å inwards and 0.29 Å sideways from a site of Te, with 1 O at 1.28 Å and 3 Mo at 2.07 and 2.11 (×2) Å. One O lies 0.18 Å outwards and 0.48 Å sideways from a site of Te, with 1 C at 1.28 Å and 1 Mo at 2.16 Å. Of the host's atoms, these have drawn together: Mo–Mo from 3.51 to 3.16 Å (×2).", "largest_moments_μB": ["Mo 0.75", "Mo -0.75", "Mo -0.08", "Mo 0.08", "Mo -0.07", "Mo 0.07", "Mo -0.05"], "Bader_charges_e": ["C +0.04", "O -1.18"], "one_electron_levels_in_the_gap_eV": {"HSE06": ["0.17: up, filled, 60% on Mo, 27% on Te, 6% on C, 6% on O", "0.46: up, filled, 66% on Mo, 29% on Te", "0.17: down, filled, 60% on Mo, 27% on Te, 6% on C, 6% on O", "0.46: down, filled, 66% on Mo, 29% on Te"], "r²SCAN+rVV10 with spin–orbit coupling": ["0.17 (×2): filled", "0.51 (×2): filled"]}, "charge_correction_eV": 2.61, "nearest_atoms": ["C 0.33 -0.19 0.90", "O -0.33 0.19 1.92", "Mo -1.31 0.76 0.09", "Mo 0.19 -2.01 -0.16", "Mo 1.83 0.84 -0.16", "Te 0.13 -0.08 -2.06", "Te -1.73 2.95 1.71", "Te -3.42 0.02 1.71", "Te 1.85 -3.03 1.69", "Te 3.55 -0.09 1.69", "Te 1.80 2.82 1.72", "Te -1.54 -2.97 1.72", "Mo 3.65 -2.10 -0.10"], "next_states_found": [{"higher_by_eV": {"HSE06": 0.11}, "net_spin_μB": 2, "structure": "One C lies 0.84 Å inwards and 0.27 Å sideways from a site of Te, with 1 O at 1.28 Å and 3 Mo at 2.07 and 2.11 (×2) Å. One O lies 0.17 Å outwards and 0.51 Å sideways from a site of Te, with 1 C at 1.28 Å and 1 Mo at 2.15 Å."}, {"higher_by_eV": {"HSE06": 0.36}, "net_spin_μB": 0, "structure": "One C lies 0.62 Å inwards from a site of Te, with 1 O at 1.22 Å and 3 Mo at 2.26 Å. One O lies 0.60 Å outwards from a site of Te, with 1 C at 1.22 Å."}]}], "lowest_neutral_shapes_of_the_search": [{"method": "r²SCAN+rVV10, roughly, in the small cell", "above_the_lowest_eV": 0.0, "net_spin_μB": 0, "structure": "One C lies 0.80 Å inwards and 0.19 Å sideways from a site of Te, with 1 O at 1.26 Å and 3 Mo at 2.13 (×2) and 2.24 Å. One O lies 0.18 Å outwards and 0.60 Å sideways from a site of Te, with 1 C at 1.26 Å and 1 Mo at 2.27 Å."}, {"method": "r²SCAN+rVV10, roughly, in the small cell", "above_the_lowest_eV": 0.19, "net_spin_μB": 2, "structure": "One C lies 0.64 Å inwards from a site of Te, with 1 O at 1.21 Å and 3 Mo at 2.25 (×2) and 2.27 Å. One O lies 0.57 Å outwards from a site of Te, with 1 C at 1.21 Å."}, {"method": "r²SCAN+rVV10, roughly, in the small cell", "above_the_lowest_eV": 1.08, "net_spin_μB": 0, "structure": "One C lies in the sheet's middle plane, in a hollow, with 3 Mo at 2.08 and 2.13 (×2) Å. One O lies 0.88 Å inwards and 0.13 Å sideways from a site of Te, with 3 Mo at 2.02 and 2.12 (×2) Å."}], "run_times": ["r²SCAN+rVV10 single point in our DFT code (36 atoms): 14 s on 4 vCPUs (AMD EPYC).", "r²SCAN+rVV10 rough relaxations of the search, up to eight in turn, in our DFT code, 17 runs (37 atoms): 38 to 1,412 s each on 4 vCPUs (AMD EPYC, Intel Xeon).", "relaxations with a learned potential, and not DFT (37 atoms): 8 s on one shared H100.", "relaxations with the learned potential PET-MAD, and not DFT (37 atoms): 124 s on 16 vCPUs (AMD EPYC).", "r²SCAN+rVV10 single point in our DFT code, 7 runs (108 to 109 atoms): 46 to 156 s each on 16 vCPUs (AMD EPYC, Intel Xeon).", "r²SCAN+rVV10 relaxation in our DFT code, 15 runs (109 atoms): 145 to 673 s each on 16 vCPUs (AMD EPYC, AMD EPYC 9755, Intel Xeon).", "HSE06 single point in our DFT code (108 atoms): 408 s on 16 vCPUs (AMD EPYC).", "HSE06 relaxation in our DFT code, 14 runs (109 atoms): 16 to 45 s each on one H200.", "HSE06 relaxation in our DFT code, 3 runs (109 atoms): 1,171 to 5,147 s each on 16 vCPUs (Intel Xeon).", "HSE06 search for a lower electronic state in our DFT code, in which at least one calculation stopped for want of memory, 2 runs (109 atoms): 2,090 to 3,360 s each on 16 vCPUs (AMD EPYC, Intel Xeon).", "HSE06 search for a lower electronic state in our DFT code, 2 runs (109 atoms): 1,348 to 1,815 s each on 60 vCPUs (AMD EPYC).", "r²SCAN+rVV10 search for a lower electronic state in our DFT code, 5 runs (109 atoms): 438 to 2,499 s each on 16 vCPUs (AMD EPYC, Intel Xeon).", "r²SCAN+rVV10 search for a lower electronic state in our DFT code, in which at least one calculation stopped for want of memory, 2 runs (109 atoms): 251 to 562 s each on 16 vCPUs (AMD EPYC, Intel Xeon).", "r²SCAN+rVV10 search for a lower electronic state in our DFT code (109 atoms): 483 s on 60 vCPUs (Intel Xeon).", "screened hybrid single point in our DFT code (108 atoms): 43 s on one H200.", "screened hybrid single point with a search for a lower electronic state in our DFT code (109 atoms): 66 s on one H100.", "rev-vdW-DF2 single point in our DFT code (108 atoms): 52 s on 16 vCPUs (AMD EPYC).", "rev-vdW-DF2 relaxation with a search for a lower electronic state in our DFT code, 5 runs (109 atoms): 151 to 677 s each on 16 vCPUs (AMD EPYC, Intel Xeon).", "r²SCAN+rVV10 spin–orbit single point in our DFT code (108 atoms): 17 s on one H100.", "r²SCAN+rVV10 spin–orbit single point with a search for a lower electronic state in our DFT code (109 atoms): 30 s on one H100.", "r²SCAN+rVV10 single point in our DFT code (243 atoms): 19 s on one H200.", "r²SCAN+rVV10 relaxation in our DFT code (244 atoms): 32 s on one H100.", "HSE06 search for a lower electronic state in our DFT code, 4 runs (109 atoms): 76 to 87 s each on one H200.", "screened hybrid single point with a search for a lower electronic state in our DFT code, 4 runs (109 atoms): 63 to 185 s each on one H200.", "r²SCAN+rVV10 spin–orbit single point with a search for a lower electronic state in our DFT code, 4 runs (109 atoms): 28 to 64 s each on one H200.", "r²SCAN+rVV10 relaxation in our DFT code, 4 runs (244 atoms): 25 to 43 s each on one H200.", "r²SCAN+rVV10 search for a lower electronic state in our DFT code (109 atoms): 52 s on one H200."]}